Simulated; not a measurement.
{"fragment": "SiH3", "formula": "SiH3", "covered_by": "CO*, 6 in the cell, or 6.2 a nm²", "face": "CsCl-type RuSi(110)", "about": "Part of a network of reactions for the thermal atomic layer deposition of RuSi on itself. The slab was cut from the crystal at rev-vdW-DF2's lattice (a = 2.931 Å), and is 6.3 Å thick, with its lowest 50% of atoms held and Ru and Si outermost. In rev-vdW-DF2 it had the lowest surface energy of 8 endings of 5 low-index faces that aren't polar, each in its smallest cell, at chemical potentials midway between those of the film's equilibria with its two neighbouring solids. In rev-vdW-DF2's tests of this slab with Cl, CO and an adatom, a finer k-mesh than the energies' moved an energy of adsorption by up to 0.03 eV (1.5%), a wider cell (where the site was the same) by 0.02 eV (1.1%), and more held layers by 0.04 eV (2.2%), where the percentages are of those energies' mean size. The film is taken to be this form of the crystal, though it may grow in another, or be amorphous.", "method": "Plane-wave PAW DFT in our DFT code. rev-vdW-DF2 made the structures and vibrations, from starts that learned potentials proposed, and r²SCAN+rVV10, optB88-vdW and RPBE are single points on those structures. optB88-vdW is close kin to rev-vdW-DF2, so their agreement shows little. RPBE has no dispersion, so it binds large fragments too weakly, to the slab and to each other. A star marks what is adsorbed. Energies are electronic, with no zero-point energy unless they say so. PET-MAD ran with D3 dispersion. The slab is Ru32Si32, with its lowest 32 atoms held, in a cell of 0.97 nm² by 22.5 Å, with a dipole correction. Its k-mesh is 2×2 shifted for structures and 3×3 for energies, which are extrapolated from a Gaussian smearing of 0.2 eV. Each energy had a search for lower electronic states. rev-vdW-DF2's also tested for a magnet, and the other methods have spin only where it found one. In a bond or a structure the slab's atoms are marked (s) and the layer's (l), and z is from the slab's highest atom under the layer alone. Atoms count as bonded within 1.22 times the sum of their covalent radii plus 0.1 Å, and hollows of different stacking aren't told apart. Wavenumbers are with the slab held still, so by the reduced mass the stretch of a bond to one of its atoms is too low, by up to about half where that atom is much the lighter. The layer is held still too, so the stretch of a heavy atom's bond to one of its light atoms can be several times too low. The layer's copies are spectators, and whatever the equation names is added to them. Every structure has that same count, which stay whole on the slab but are arranged anew, and its energy is taken against the layer alone, as its own search arranged it, which needn't be the lowest way. What is added can squeeze the spectators into the rest of a small cell, which can cost more than on a wide face at this coverage. Only a metal atom that is added, bare or in a complex, may bond to spectators, and not if one of its ligands is their like. Any other bond to one counts as another species, and so as another step. Whether such a layer would form, or last at a process's temperature, isn't tested here.", "the_layer_alone_in_rev-vdW-DF2": {"copies_by_their_bonds": {"C to 1 Ru": 6}}, "known_errors": ["Against 9 binding energies of H, O and small molecules on Ru, Rh and Ir, derived from measurements, the mean absolute error was 0.33 eV (29% of the mean size) in rev-vdW-DF2, 0.49 (43%) in r²SCAN+rVV10, 0.33 (29%) in optB88-vdW and 0.29 (25%) in RPBE. In rev-vdW-DF2, all of them were too strong. RPBE's error is mostly that of NH₃ and two alkanes, which it binds too weakly or not at all. In rev-vdW-DF2, 7 differences between them of over 0.2 eV (0.61 on average) were 25% off, and 100% had the right sign. So rev-vdW-DF2 missed our pass mark (0.2 eV and 25%, with differences under 50% off and 85% right in sign). Trends between faces are barely tested. No measured case had a halogen, a precursor or a large ligand, or was on Mo or a compound.", "That check is of clean faces. Among spectators only two values were checked, water's binding among O on Ru and CO's barrier to burning among O on Rh (with 0.44 of a layer, against the measured 0.5), and the mean absolute error was 0.18 eV (20% of the mean size) in rev-vdW-DF2, 0.33 (37%) in r²SCAN+rVV10, 0.18 (21%) in optB88-vdW and 0.27 (30%) in RPBE. These are too few for a pass.", "A lower arrangement may exist. A fragment that is no step's reactant has seldom had such a start.", "Of 161 random states and tops on covered faces, a search twice as long from another seed found one lower by over 0.1 eV for 29 (18%), by 1.12 eV at most, and only a higher one for 25. It found one for 1 of the 2 that had none.", "In 14 random cases with no spin in the narrower cells, VASP's r²SCAN+rVV10 gave the saddles' heights over their two ends within 0.008 eV of this program's on average (1.0% of their mean size), and 0.04 eV at worst."], "search": "The learned potential PET-MAD relaxed 72 starts, and then 32 changes to the lowest. Some were set aside, as it bonded to a spectator (17 starts); it broke up (5 starts). Another learned potential relaxed the lowest again. DFT relaxed 3 of the proposed structures.", "reaction": "SiH4(g) → SiH3* + 0.5 H2(g)", "its_energy_eV": {"covered": {"rev-vdW-DF2": -1.03, "r²SCAN+rVV10": -1.24, "optB88-vdW": -0.9, "RPBE": -0.23, "range": "1.01 eV, 119% of their mean size (0.34 eV without RPBE)", "signs": "agree"}, "clean": {"rev-vdW-DF2": -1.34, "r²SCAN+rVV10": -1.46, "optB88-vdW": -1.2, "RPBE": -0.82}}, "rise_from_the_clean_face_eV": {"rev-vdW-DF2": 0.31, "r²SCAN+rVV10": 0.22, "optB88-vdW": 0.3, "RPBE": 0.59, "range": "0.37 eV, 104% of their mean size (0.09 eV without RPBE)", "signs": "agree"}, "in_rev-vdW-DF2": {"bonded": "Si to 2 Ru; H to 1 Ru", "bonded_on_the_clean_face": "Si to 2 Ru; H to 1 Ru", "bonds_to_the_slab_Å": {"Si1–Ru(s)": [2.41, 2.67], "H3–Ru(s)": [1.79]}, "own_bonds_Å": {"Si1–H2": 1.5, "Si1–H3": 1.66, "Si1–H4": 1.5}, "bader_charge_e": 0.12, "bader_charges_e": {"Si1": 1.88, "H2": -0.63, "H3": -0.5, "H4": -0.63}, "work_function_eV": {"the_layer_alone": 5.67, "with_it": 5.55}, "wavenumbers_cm-1": "87 167 296 344 502 579 670 945 1334 1406 2106 2112", "to_the_nearest_spectators_Å": ["H3–C(l) 2.88", "Si1–C(l) 4.01", "Si1–C(l) 4.50"], "structure_Å": "Si1 0.00 0.00 1.94; H2 1.00 -0.67 2.83; H3 -0.95 -1.33 1.66; H4 -0.95 0.73 2.83; Ru(s) 0.66 0.92 -0.19; Ru(s) -0.99 -1.38 -0.12; C(l) -2.61 -3.68 1.90; C(l) 2.32 3.27 1.91; C(l) 4.31 -1.29 1.86"}, "run_times": ["a search for a fragment's layers with the learned potential PET-MAD (92 atoms): 1,372 s on 16 vCPUs (AMD EPYC).", "anneals by molecular dynamics, and relaxations with a learned potential, and not DFT (76 atoms): 104 s on one shared H100.", "relaxations with a learned potential, and not DFT, 2 runs (76 to 80 atoms): 1 s each on one shared H100.", "rev-vdW-DF2 relaxation of a slab in our DFT code, 8 runs (76 to 80 atoms): 53 to 232 s each on 16 vCPUs (AMD EPYC, Intel Xeon).", "rev-vdW-DF2 single point on a slab in our DFT code, with a search for lower electronic states, 3 runs (76 to 80 atoms): 23 to 268 s each on 16 vCPUs (AMD EPYC, Intel Xeon).", "a search for a fragment's poses with the learned potential PET-MAD (68 atoms): 108 s on 16 vCPUs (AMD EPYC).", "a search for a fragment's poses among spectators with the learned potential PET-MAD (80 atoms): 245 s on 16 vCPUs (Intel Xeon).", "r²SCAN+rVV10 single point on a slab in our DFT code, with a search for lower electronic states, 2 runs (76 to 80 atoms): 113 to 126 s each on 16 vCPUs (AMD EPYC, Intel Xeon).", "optB88-vdW single point on a slab in our DFT code, with a search for lower electronic states, 2 runs (76 to 80 atoms): 42 to 73 s each on 16 vCPUs (AMD EPYC, Intel Xeon).", "RPBE single point on a slab in our DFT code, with a search for lower electronic states, 2 runs (76 to 80 atoms): 30 to 54 s each on 16 vCPUs (AMD EPYC, Intel Xeon).", "rev-vdW-DF2 force constants of an adsorbate by finite differences in our DFT code (80 atoms): 159 s on 16 vCPUs (AMD EPYC)."]}